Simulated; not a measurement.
{"formula": "Co2FeGa", "space_group": "Fm-3m", "property": "relaxed structure and ground state", "method": {"name": "r²SCAN+rVV10", "program": "dft", "in_general": "The crystal is relaxed with density functional theory in a plane-wave PAW code, using r²SCAN+rVV10, with spin. That is r²SCAN, a meta-GGA functional, with the nonlocal rVV10 term for dispersion forces. DFT starts from a learned potential's guess (PET-MAD or PET-OMat) where that lies near the starting structure, and from the starting structure too where the guess goes far. A few collinear magnetic orders are tried wherever a moment survives, and the relaxation keeps the starting symmetry unless such an order lowers it. All this is at 0 K, for perfectly ordered crystals, without zero-point energy, spin–orbit coupling or a Hubbard U.", "caveats": ["In our tests, without rVV10, r²SCAN made most magnetic metals' net moments too large, a few by over half. A weak moment can be several times too large, and even a large one may not be real.", "r²SCAN puts the magnetic metals Cr, Fe and Co too low in energy beside many of their compounds, so one that has been made can seem unstable, most of all where that element is among its competing phases. In our tests, the formation energies of CoSb, Co₂P, Zr₂Co, HfCo₂, FeGe, FeSi and Cr₃Si lay about 0.1 to 0.2 eV per atom above measured ones, but those of Pt's alloys with Cr or Fe (CrPt₃, FePt, FePt₃ and Fe₃Pt) lay about as far below."]}, "notes": ["r²SCAN puts the magnetic metals Cr, Fe and Co too low in energy beside many of their compounds, so one that has been made can seem unstable, most of all where that element is among its competing phases. In our tests, the formation energies of CoSb, Co₂P, Zr₂Co, HfCo₂, FeGe, FeSi and Cr₃Si lay about 0.1 to 0.2 eV per atom above measured ones, but those of Pt's alloys with Cr or Fe (CrPt₃, FePt, FePt₃ and Fe₃Pt) lay about as far below.", "In our tests, without rVV10, r²SCAN made most magnetic metals' net moments too large, a few by over half. A weak moment can be several times too large, and even a large one may not be real."], "structure": {"cell": {"a": 5.653}, "sites": [["Co", "8c", 0.25, 0.25, 0.25], ["Fe", "4a", 0, 0, 0], ["Ga", "4b", 0.5, 0.5, 0.5]], "relaxed_in": "r²SCAN+rVV10", "starting_structure": "a measured one from the Crystallography Open Database", "before_relaxation": {"space_group": "Fm-3m", "cell": {"a": 5.737}, "sites": [["Co", "8c", 0.25, 0.25, 0.25], ["Fe", "4a", 0, 0, 0], ["Ga", "4b", 0.5, 0.5, 0.5]]}}, "values": {"volume_Å3_per_atom": 11.29, "density_g_per_cm3": 8.95, "formation_energy_eV_per_atom": -0.265, "cohesive_energy_eV_per_atom": 4.75, "band_gap_eV": 0.0, "magnetic_order": "ferromagnetic", "net_spin_moment_μB_per_formula_unit": 5.15, "largest_atomic_spin_moment_μB": 2.94}, "measured": ["Measured at an unlisted temperature: a = 5.737 Å (Buschow et al., Journal of Magnetism and Magnetic Materials 38, 1, 1983; COD 1524168). The relaxed volume is 4.3% smaller."], "notes_on_the_results": {"notes": ["Relaxed Co₂FeGa: space group Fm-3m, 4 atoms in the primitive cell, 11.29 Å³ per atom, 8.95 g/cm³", "Neighbours: Co has 4 Fe at 2.45 Å, 4 Ga at 2.45 Å and 6 Co at 2.83 Å. Fe has 8 Co at 2.45 Å and 6 Ga at 2.83 Å. Ga has 8 Co at 2.45 Å and 6 Fe at 2.83 Å. The shortest Fe–Fe distance is 4.00 Å and Ga–Ga 4.00 Å.", "Formation energy: −0.265 eV per atom, from ferromagnetic fcc Co (space group Fm-3m, lower in r²SCAN+rVV10 than its usual form), ferromagnetic bcc Fe (space group Im-3m) and α-Ga (space group Cmce).", "Magnetism: ferromagnetic, with a net moment of 5.15 μB per formula unit (μ₀M = 1.328 T). The moments within atomic spheres, whose radii are about 0.4 of each atom's shortest bond and so grow with it, are Co 1.32, Fe 2.94, Ga −0.06 μB.", "This is the lowest state found from nine collinear starts. On the structure relaxed from parallel spins, rougher runs with fewer k-points give the states these energies in meV per Co or Fe atom, by the share of pairs that are opposed: parallel, 0; 1/4 of Co–Fe at 2.45 Å and 1/3 of Co–Co at 2.83 Å, +143; 1/4 of Co–Fe at 2.45 Å and half of Co–Co at 2.83 Å, +160. With each relaxed and with the full k-points, the best other state of short period lies 154 meV per Co or Fe atom higher. An order that turns over less often, as with two layers up and two down, or unevenly, as with one spin in four, lies closer to parallel spins, at +132 meV per Co or Fe atom with the full k-points, but isn't counted as the best other state. The list leaves out further states, from +244 up.", "Band gap (r²SCAN+rVV10): none, so it is a metal. The density of states at the Fermi level, averaged over about 0.1 eV, is 0.33 per eV per atom. Its spin polarisation is 11%, in favour of the majority spin. It isn't a half-metal: the minority spin has a gap of 0.63 eV, but the Fermi level lies 0.24 eV below it."]}, "run_times": {"this_calculation": ["r²SCAN+rVV10 single point, 6 runs: from 5 s (4 atoms, 6×6×6 k-mesh, spin-polarised) to 19 s (8 atoms, 512 k-points, spin-polarised, light settings) on 4 vCPUs (Intel Xeon), summing to 57 s.", "r²SCAN+rVV10 single point, 4 runs (spin-polarised): from 7 s (8 atoms, 512 k-points, light settings) to 15 s (16 atoms, 490 k-points) on 16 vCPUs, summing to 47 s.", "r²SCAN+rVV10 relaxation (4 atoms, 9×9×9 k-mesh, spin-polarised, 4 steps): 9 s on 4 vCPUs (Intel Xeon).", "r²SCAN+rVV10 relaxation, 4 runs (spin-polarised): from 9 s (8 atoms, 500 k-points, 6 steps) to 29 s (16 atoms, 210 k-points, 7 steps) on 16 vCPUs (Intel Xeon), summing to 61 s.", "r²SCAN+rVV10 single point, 3 runs (spin-polarised, light settings): from 16 s (4 atoms, 9×9×9 k-mesh) to 2.8 min (8 atoms, 512 k-points) on 4 vCPUs (Intel Xeon), summing to 3.9 min.", "r²SCAN+rVV10 single point with band energies, 3 runs (4 atoms, 17×17×17 k-mesh, spin-polarised): from 12 s (bands at 6 k-points) to 18 s (bands at 177 k-points) on 4 vCPUs (Intel Xeon), summing to 43 s.", "Together these used 51 vCPU-minutes."]}}